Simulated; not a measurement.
{"formula": "Mn3Sn2", "space_group": "Pnma", "property": "dilute substitutional solute", "of": {"solute": "Ir"}, "method": {"name": "r²SCAN supercell, relaxed in a fixed cell and corrected for its strain", "program": "dft", "known_error": "In pure non-magnetic metals, plain r²SCAN missed 22 measured heats of solution by 0.13 eV on average and up to 0.5, 32 changes of volume by 0.6 Å³ and up to 3.8, with transition metals' the worst, and 18 bindings with a vacancy by 0.07 eV and up to 0.2, and all three heats at saturation were 0.3 to 0.7 eV too high; no compound was checked; no magnet was checked in this functional."}, "notes": ["One atom of Ir took the place of one of Mn or Sn in a ferromagnetic supercell of 60 atoms that repeats every 9.4 Å, and the atoms were relaxed in the fixed cell. Each of four unlike sites was calculated.", "An element's sites are numbered in the order in which the structure lists them.", "The values leave out spin–orbit coupling.", "The remaining notes are on the crystal's structure and ground state.", "r²SCAN can give a metal moments that are too large, or that the real one lacks, and can choose the wrong order.", "r²SCAN's large moments on Mn made several metals' volumes over 5% too large in our tests."], "caution": "The crystal's structure or ground state is in some doubt; see the notes after the results.", "values": {"replaces": "Mn", "site": ["Mn", "4c", 0.0892, 0.25, 0.1209], "heat_of_solution_from_its_element_eV": -0.89, "chemical_potential_of_the_replaced_atom_for_that_heat_from_its_element_eV": -0.1, "heat_of_solution_at_saturation_eV": 0.26, "change_of_volume_Å3_per_solute_atom": -0.4, "solute_moment_μB": 0.3}, "structure": {"cell": {"a": 7.609, "b": 5.597, "c": 8.669}, "sites": [["Mn", "4c", 0.0892, 0.25, 0.1209], ["Mn", "8d", 0.2339, 0.5074, 0.8691], ["Sn", "4c", 0.4019, 0.25, 0.6408], ["Sn", "4c", 0.4388, 0.25, 0.0954]], "relaxed_in": "r²SCAN", "starting_structure": "a calculated one from the Materials Project"}, "ground_state": {"method": "r²SCAN", "program": "dft", "energy_above_hull_meV_per_atom": 0, "magnetic_order": "ferromagnetic", "kind_of_order_is_decided_in_this_method": false}, "notes_on_the_results": {"notes": ["Its heat of solution on Mn1 is −0.89 eV, counted from fcc Ir (space group Fm-3m), so dissolving it gives off heat. That is for the growth of the host that favours the solute most, with a chemical potential, counted from the element at 0 K, of −0.10 eV for Mn, in equilibrium with elemental Sn. The heat would be −0.57 eV on Mn2, 0.48 eV on Sn1 and 0.89 eV on Sn2, in the growth that favours each. So those differences needn't be site preferences. The Ir prefers the site of Mn1 to that of Sn1 by 1.45 eV where the host is grown poorest in Mn, and the site of Mn1 to that of Sn1 by 1.31 eV where it is poorest in Sn. At saturation the heat on Mn1 is 0.26 eV, with chemical potentials, counted from the elements at 0 K, of −1.14 eV for Ir and −0.10 eV for Mn, in equilibrium with elemental Sn and solid Mn₃Ir (structure by analogy). That heat depends on how stable solid Mn₃Ir really is, for which only a predicted structure was used. The higher the heat at saturation, the less dissolves.", "With the Ir on Mn1, relaxing moves the nearest atoms: 5 Sn by 0.01 Å outwards on average; 6 Mn by 0.02 Å inwards on average. The Ir ends 0.05 Å off the site, and as nearest neighbours has 5 Sn at 2.70 to 2.79 Å and 6 Mn at 2.81 to 2.84 Å. By the cell's stress and the host's bulk modulus, each atom of Ir would shrink the crystal by 0.4 Å³, or 2% of a mean atom's volume. The Ir has a moment of 0.27 μB, along the host's. It changes the crystal's net moment by −2.56 μB.", "On Mn2 the Ir would change the volume by −1.9 Å³, has a moment of 0.39 μB along the host's, and has 5 Mn at 2.71 to 2.88 Å and 6 Sn at 2.75 to 3.02 Å. On Sn1 it would change the volume by −0.8 Å³, has a moment of 0.66 μB along the host's, and has 9 Mn at 2.54 to 2.75 Å. On Sn2 it would change the volume by +0.7 Å³, has a moment of 0.64 μB along the host's, and has 8 Mn at 2.60 to 3.06 Å and 2 Sn at 2.98 Å.", "No site between the atoms was calculated. Each cell was relaxed again after the Ir had been pushed 0.3 Å off its place, so that no symmetry could hold it. That gained no more than 0.02 eV. A lower form may still have been missed. Zero-point motion and the entropy of vibrations are left out.", "The remaining notes are on the crystal's structure and ground state.", "Learned potentials relaxed some other structures of this formula and put them higher, and DFT didn't calculate them, so one may still be lower.", "The magnetic order is undecided, since the lowest states are too close to rank with confidence."]}, "run_times": {"this_property": ["Choice of a supercell: 3 s on 16 vCPUs (AMD EPYC).", "r²SCAN single point (20 atoms, 420 k-points, spin-polarised): 4.6 min on 16 vCPUs (AMD EPYC).", "r²SCAN single point, 14 runs (spin-polarised): from 1.7 min (60 atoms, 18 k-points) to 13 min (60 atoms, 140 k-points) on 16 vCPUs (AMD EPYC), summing to 70 min.", "r²SCAN relaxation in a fixed cell, 12 runs (60 atoms, 18 k-points, spin-polarised): from 2.8 min to 4.4 min (both of those: 6 steps) on 16 vCPUs (AMD EPYC), summing to 40 min.", "Together these used 30 vCPU-hours.", "Its runs, timed or not, include those on the perfect crystal, but not any shared ones behind its elements' energies and its competing phases."]}}